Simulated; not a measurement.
{"formula": "Rb2CdCl4", "space_group": "I4/mmm", "property": "phonon spectrum", "method": {"name": "harmonic phonons by finite displacements in r²SCAN+rVV10", "program": "Our DFT code for the forces and phonopy 4.13 for the interpolation, with our own scripts for the force constants and sums", "known_error": "In our tests of r²SCAN, 11 of 136 crystals with a measured structure had an imaginary mode, and in 7 crystals whose lowest mode was at 20i to 73i cm⁻¹, VASP's lay within 9 cm⁻¹ of it."}, "notes": ["The force constants are from frozen waves at 4 distinct wavevectors, on a superlattice that is at least 10 Å across.", "The LO–TO splitting is from Born charges and ε∞ found by perturbation theory in our DFT code with r²SCAN.", "The optical frequencies at Γ are without the shift of the longitudinal modes.", "The zone's boundary is listed only where a wave doubles the cell.", "The dispersion's lines are in the reciprocal axes of the conventional cell, and run from Γ up to the wave that doubles the primitive cell. A point with * is interpolated, which is least sure for the lowest branches, and can make a real mode imaginary. At ζ = 0 the longitudinal modes have their shift for that direction.", "A negative frequency is an imaginary one.", "Wavevectors q are in the reciprocal axes of the conventional cell.", "The remaining notes are on the crystal's structure and ground state.", "The gap of a halide in r²SCAN+rVV10 is typically 25 to 35% too narrow, by our tests."], "caution": "Some of these results are doubtful; see the notes after them.", "structure": {"cell": {"a": 5.17, "c": 16.116}, "sites": [["Rb", "4e", 0, 0, 0.3605], ["Cd", "2a", 0, 0, 0], ["Cl", "4c", 0, 0.5, 0], ["Cl", "4e", 0, 0, 0.1613]], "relaxed_in": "r²SCAN+rVV10", "starting_structure": "a calculated one from the Materials Project"}, "values": {"has_imaginary_modes": true, "most_imaginary_frequency_cm-1": -25, "most_imaginary_at": "q = (1/2, 1/2, 0)", "highest_frequency_cm-1": 303, "optical_frequencies_at_gamma_cm-1": [44, 44, 47, 47, 78, 78, 81, 81, 93, 94, 98, 104, 104, 117, 213, 219, 272, 272], "highest_longitudinal_frequency_at_gamma_cm-1": 293, "frequencies_at_zone_boundary_cm-1": {"q = (1/2, 1/2, 0)": [-25, -15, 48, 52, 53, 60, 62, 70, 77, 81, 90, 94, 124, 125, 145, 148, 148, 170, 195, 219, 303], "q = (0, 0, 1)": [18, 18, 44, 44, 48, 48, 62, 70, 74, 74, 82, 83, 83, 98, 104, 104, 143, 228, 240, 272, 272], "q = (1/2, 0, 1/2)": [33, 38, 40, 43, 46, 64, 64, 77, 79, 84, 84, 94, 107, 111, 120, 131, 151, 176, 223, 271, 278]}, "dispersion_cm-1": {"(ζ, 0, 0)": {"ζ = 0": [0, 0, 0, 44, 47, 47, 55, 78, 78, 81, 88, 93, 94, 98, 104, 117, 144, 213, 219, 272, 293], "ζ = 1/4*": [24, 24, 43, 47, 47, 48, 62, 78, 78, 82, 87, 95, 105, 105, 107, 123, 141, 198, 219, 271, 287], "ζ = 1/2*": [32, 38, 40, 44, 46, 63, 63, 77, 82, 84, 85, 92, 107, 111, 119, 132, 150, 177, 223, 271, 278], "ζ = 3/4*": [28, 43, 45, 46, 46, 52, 64, 70, 75, 80, 81, 84, 104, 106, 107, 123, 139, 195, 231, 271, 284], "ζ = 1": [18, 18, 44, 44, 48, 48, 62, 70, 74, 74, 82, 83, 83, 98, 104, 104, 143, 228, 240, 272, 272]}, "(ζ, ζ, 0)": {"ζ = 0": [0, 0, 0, 44, 47, 47, 55, 78, 78, 81, 88, 93, 94, 98, 104, 117, 144, 213, 219, 272, 293], "ζ = 1/8*": [16, 26, 34, 47, 49, 50, 64, 71, 73, 88, 89, 94, 96, 100, 106, 119, 144, 205, 219, 264, 296], "ζ = 1/4*": [23, 39, 40, 49, 54, 63, 63, 66, 79, 86, 88, 95, 110, 112, 116, 122, 144, 190, 219, 241, 301], "ζ = 3/8*": [-10, 17, 44, 52, 59, 60, 67, 68, 75, 79, 89, 95, 123, 124, 134, 135, 146, 177, 212, 219, 303], "ζ = 1/2": [-25, -15, 48, 52, 53, 60, 62, 70, 77, 81, 90, 94, 124, 125, 145, 148, 148, 170, 195, 219, 303]}, "(0, 0, ζ)": {"ζ = 0": [0, 0, 0, 44, 44, 47, 47, 78, 78, 81, 81, 94, 95, 98, 104, 104, 139, 213, 253, 272, 272], "ζ = 1/4*": [6, 6, 19, 45, 45, 47, 47, 78, 78, 81, 81, 86, 98, 99, 104, 104, 140, 214, 252, 272, 272], "ζ = 1/2*": [12, 12, 38, 45, 45, 47, 47, 76, 76, 77, 82, 82, 97, 98, 104, 104, 141, 219, 248, 272, 272], "ζ = 3/4*": [16, 16, 45, 45, 47, 47, 55, 70, 75, 75, 83, 83, 89, 98, 104, 104, 142, 224, 243, 272, 272], "ζ = 1": [18, 18, 44, 44, 48, 48, 62, 70, 74, 74, 82, 83, 83, 98, 104, 104, 143, 228, 240, 272, 272]}}, "density_of_states": {"bin_width_cm-1": 20, "percent_of_modes": [2, 8, 16, 19, 14, 9, 9, 4, 2, 2, 2, 5, 1, 2, 3, 1], "percent_imaginary": 0.9}, "mean_frequency_cm-1": null, "zero_point_energy_meV_per_atom": null, "vibrational_entropy_J_per_K_mol_atoms": null, "isochoric_heat_capacity_J_per_K_mol_atoms": null}, "ground_state": {"method": "r²SCAN+rVV10", "program": "our DFT code", "energy_above_hull_meV_per_atom": 16, "magnetic_order": "none"}, "notes_on_the_results": {"notes": ["There are imaginary modes at 1 of the 4 wavevectors that were calculated. The lowest calculated mode is 25i cm⁻¹ at q = (1/2, 1/2, 0). It has 70% of its kinetic energy on Cl and 30% on Rb. Cl moves furthest. So the crystal would distort at 0 K, unless zero-point motion prevents it. Heat can make such a structure stable, which harmonic phonons can't show.", "The sums over the modes don't count as values, since they need every mode to be real. With every imaginary mode, which is 0.9% of all, taken as a real one of the same size, the sums over the zone give a mean frequency of 109 cm⁻¹, a zero-point energy of 20.3 meV per atom, and at 298 K an entropy of 46.7 and a heat capacity of 24.2 J/(K·mol of atoms). The lowest gap in the spectrum runs from 151 to 170 cm⁻¹.", "The remaining notes are on the crystal's structure and ground state.", "Learned potentials relaxed some other structures of this formula and put them higher, and DFT didn't calculate them, so one may still be lower."]}, "run_times": {"this_property": ["Our DFT code, r²SCAN+rVV10 single point, 9 runs (7 atoms, 72 k-points): 9 to 17 s each on 4 vCPUs (AMD EPYC), summing to 2.3 min.", "Our DFT code, r²SCAN+rVV10 single point, 16 runs (14 atoms, 36 k-points): 8 to 12 s each on 16 vCPUs (AMD EPYC), summing to 2.5 min.", "Our DFT code, r²SCAN DFPT permittivity and Born charges with their ground state (7 atoms, 75 k-points, further k-points of its own for the field's response): 25 s on 4 vCPUs (AMD EPYC).", "phonopy, phonon spectrum and thermal properties from given force constants (7 atoms): 2 s on 4 vCPUs (Intel Xeon).", "phonopy, phonon density of states from given force constants (7 atoms): 1 s on 4 vCPUs (Intel Xeon).", "phonopy, phonon dispersion from given force constants (7 atoms): 3 s on 4 vCPUs (Intel Xeon).", "Together these used 51 vCPU-minutes."]}}